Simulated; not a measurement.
{"formula": "B6As", "space_group": "R-3m", "property": "band gap under pressure", "method": {"name": "r²SCAN, from cells of slightly less and more volume with the shape and atoms relaxed, at 0 K", "program": "dft", "known_error": "In our tests of r²SCAN on nine mostly stiff crystals without moments, the gap's dE/d ln V was on average 1.0 eV from the measured one and its dE/dP 7 meV per GPa, though a soft crystal's error per GPa can be many times that."}, "notes": ["The remaining notes are on the crystal's structure and ground state.", "The gap in r²SCAN is typically 20 to 30% too narrow, by our tests."], "caution": "Some of these results are doubtful; see the notes after them.", "structure": {"cell": {"a": 6.132, "c": 11.896}, "sites": [["B", "18h", 0.1033, 0.8967, 0.3816], ["B", "18h", 0.1503, 0.8497, 0.5279], ["As", "6c", 0, 0, 0.1004]], "relaxed_in": "r²SCAN", "starting_structure": "a calculated one from the Materials Project"}, "values": {"gap_slope_with_pressure_meV_per_GPa": null, "gap_slope_with_log_volume_eV": null, "least_direct_gap_slope_with_log_volume_eV": null, "hydrostatic_bulk_modulus_GPa": 190}, "measured": ["Measured: bulk modulus 150 GPa (powder, 300 K, synchrotron X-ray diffraction in a diamond anvil cell)."], "ground_state": {"method": "r²SCAN", "program": "dft", "energy_above_hull_meV_per_atom": 0, "band_gap_eV": 2.88, "magnetic_order": "none"}, "notes_on_the_results": {"notes": ["With 2% less and more volume (steps of 0.02 in ln V), and the shape and atoms relaxed, the pressure changes by +3.95 and −3.67 GPa, which is a bulk modulus of 190 GPa. Each 1% of volume changes a by 0.30% and c by 0.39%.", "The r²SCAN gap changes by +32 meV when squeezed and by −45 meV when stretched. Those make no single slope. The squeezed side alone gives a dE/d ln V of −1.59 eV and the stretched side −2.27, and neither counts as a result.", "The least direct gap changes by +21 meV when squeezed and by −139 meV when stretched. Those make no single slope. The squeezed side alone gives a dE/d ln V of −1.06 eV and the stretched side −6.96, and neither counts as a result."]}, "run_times": {"this_property": ["r²SCAN relaxation in a fixed cell, 5 runs (14 atoms, 7×7×7 k-mesh): from 6 s (2 steps) to 9 s (4 steps) on 16 vCPUs (AMD EPYC), summing to 33 s.", "r²SCAN single point with band energies, 3 runs (14 atoms, 80 k-points, bands at 44 k-points): 8 to 9 s each on 4 vCPUs (AMD EPYC), summing to 26 s.", "Together these used 11 vCPU-minutes."]}}